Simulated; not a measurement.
{"formula": "Pd2SnGe", "space_group": "P2_1/m", "property": "relaxed structure and formation energy", "method": {"name": "r²SCAN", "program": "dft", "known_error": "On alloys and other crystals with few anions or none in our tests, it missed measured formation enthalpies by 0.05 eV per atom and volumes by 1.5% on average. Its competing phases and elements may have used any of our builds. Put on one zero, their energies agreed within 0.13 meV per atom in nine of ten, but about one magnetic run in fifty ended in another state."}, "notes": ["A learned potential took the relaxation's first steps, and DFT finished it. No distortion of lower symmetry was looked for, except any that an order of spins or orbitals brings, so the crystal may be unstable against one.", "The values with spin–orbit coupling rest on a further run, with no atom moved. All the others leave it out.", "The hull is built from a list of measured and predicted phases of these elements, in the same method. Most of those were relaxed by a learned potential and then loosely by DFT, which in a few left the potential's cell as it was.", "In our tests the cohesive energies of 22 transition metals missed by 0.4 eV per atom on average, and a compound carries its elements' errors in proportion.", "The states at the Fermi level are averaged over about 0.1 eV.", "A label such as Pd1 counts that element's sites, in the structure's order.", "The formation energy is relative to fcc Pd (ferromagnetic in r²SCAN, unlike the real metal; the moments lower that metal by about 10 meV per Pd atom), grey Sn and diamond Ge.", "r²SCAN puts grey tin, the reference for Sn, about 0.1 eV per atom too far below white tin, the metal (against the real difference in Mehl et al., arXiv:2010.07168). So a metal's formation energy can be about 0.1 eV too high for each Sn atom, as our fit to measured intermetallics also finds, with a wide scatter. That changes its energy above the hull only where elemental Sn is a competing phase."], "values": {"formation_energy_eV_per_atom": -0.445, "energy_above_hull_meV_per_atom": 16, "cohesive_energy_eV_per_atom": 4.28, "band_gap_eV": 0.0, "states_at_fermi_level_per_eV_per_atom": 0.3, "unenhanced_sommerfeld_coefficient_mJ_per_K2_per_mol_of_atoms": 0.7, "density_g_per_cm3": 9.37, "volume_Å3_per_atom": 17.9, "magnetic_order": "none", "formation_energy_with_spin_orbit_eV_per_atom": -0.44, "band_gap_with_spin_orbit_eV": 0.0, "states_at_fermi_level_with_spin_orbit_per_eV_per_atom": 0.3, "dimensions_of_bonding": 3, "is_polar": false, "nearest_neighbours_Å": {"Pd–Ge": 2.51, "Pd–Sn": 2.66}, "neighbours": {"Pd1": "3 Ge (2 at 2.55 and 1 at 2.63 Å), 3 Sn (1 at 2.66 and 2 at 2.74 Å) and 1 Pd at 2.96 Å", "Pd2": "3 Ge (1 at 2.51 and 2 at 2.64 Å), 3 Sn (2 at 2.70 and 1 at 2.85 Å) and 3 Pd at 2.96 Å", "Sn": "6 Pd at 2.66 to 2.85 Å and 2 Sn at 3.19 Å", "Ge": "6 Pd at 2.51 to 2.64 Å [distorted trigonal prism]"}, "shortest_distances_of_other_pairs_Å": {"Ge–Ge": 3.15, "Sn–Ge": 3.65}, "lowest_mixture_of_other_formulas": [{"formula": "PdGe", "space_group": "Pnma", "share_of_atoms": 0.5, "formation_energy_eV_per_atom": -0.418, "structure_is_from": "the Materials Project"}, {"formula": "PdSn", "space_group": "Pnma", "share_of_atoms": 0.5, "formation_energy_eV_per_atom": -0.503, "structure_is_from": "the Materials Project"}], "energy_above_that_mixture_meV_per_atom": 16}, "structure": {"cell": {"a": 5.958, "b": 3.739, "c": 6.428, "beta": 90.39}, "sites": [["Pd", "2e", 0.0032, 0.25, 0.2152], ["Pd", "2e", 0.4876, 0.25, 0.3221], ["Sn", "2e", 0.3042, 0.25, 0.9116], ["Ge", "2e", 0.8057, 0.25, 0.579]], "relaxed_in": "r²SCAN", "before_relaxation": {"source": "a calculated one from the Open Quantum Materials Database", "space_group": "P2_1/m", "cell": {"a": 6.017, "b": 3.816, "c": 6.386, "beta": 90.58}, "sites": [["Pd", "2e", 0.0024, 0.25, 0.2097], ["Pd", "2e", 0.484, 0.25, 0.3247], ["Sn", "2e", 0.3072, 0.25, 0.9051], ["Ge", "2e", 0.8089, 0.25, 0.5825]]}}, "notes_on_the_results": {"notes": ["Another structure of this formula, one from Alexandria in space group P2_1/c, lies 10 meV per atom below the crystal. That structure has a formation energy of −0.454 eV per atom and 17.8 Å³ per atom, and is listed with 16 atoms in its primitive cell. On its own mesh of k-points, that structure's gap is zero in r²SCAN.", "No lower state came from starting with parallel spins."]}, "run_times": {"relaxation_and_ground_state": ["The learned potential PET-MAD, first guess at the structure, which DFT may not use (8 atoms): 13 s on 4 vCPUs (Intel Xeon).", "r²SCAN single point, 4 runs (8 atoms): from 14 s (216 k-points, light settings) to 38 s (216 k-points, spin-polarised, light settings) on 4 vCPUs (Intel Xeon), summing to 1.8 min.", "r²SCAN single point (8 atoms, 600 k-points): 19 s on 16 vCPUs (Intel Xeon).", "r²SCAN relaxation, 2 runs (8 atoms): 13 s (280 k-points, 6 steps) and 25 s (600 k-points, 5 steps) on 16 vCPUs (Intel Xeon).", "r²SCAN single point with band energies (8 atoms, 320 k-points, bands at 420 k-points): 15 s on 16 vCPUs (Intel Xeon).", "r²SCAN single point with density of states (8 atoms, 128 k-points, 1,024-point k-mesh for the density of states): 11 s on 16 vCPUs (Intel Xeon).", "r²SCAN+SOC single point with density of states (8 atoms, 128 k-points, 1,024-point k-mesh for the density of states): 55 s on 16 vCPUs (Intel Xeon).", "Together these used 45 vCPU-minutes."]}}